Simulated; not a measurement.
{"formula": "BaFe12O19", "space_group": "P6_3/mmc", "property": "the gap and the moments in a hybrid functional", "method": {"name": "a hybrid functional, starting from the crystal as relaxed in r²SCAN+U (U = 2.5 eV on Fe)", "program": "dft", "settings": {"hybrid": "PBE0"}, "run_in": "PBE0", "as_run": ["The DFT code calculated the crystal as relaxed in r²SCAN+U, with no atom moved and in its magnetic order, in PBE0, which has 25% exact exchange at every range, with the rest of exchange and correlation from PBE."], "in_general": "Bands and any moments are made self-consistent in the hybrid from the ground state's magnetic order, with atoms held and without spin–orbit coupling. The less a crystal screens, the more exact exchange it needs. In our tests against 125 nonmagnetic solids' measured gaps, HSE06 was mostly nearer where PBE0 gave under 5 eV, which averaged 0.5 too wide. PBE0 was nearer above. Beyond 6.5 eV both fell short. The DFT code gives the levels and the moments, and our own scripts find the band edges among them."}, "notes": ["The DFT code calculated the crystal as relaxed in r²SCAN+U, with no atom moved and in its magnetic order, in PBE0, which has 25% exact exchange at every range, with the rest of exchange and correlation from PBE."], "values": {"band_gap_by_PBE0_in_eV": 3.44}, "structure": {"cell": {"a": 5.912, "c": 23.184}, "sites": [["Ba", "2c", "1/3", "2/3", 0.25], ["Fe", "2a", 0, 0, 0], ["Fe", "2b", 0, 0, 0.25], ["Fe", "4f", "1/3", "2/3", 0.5273], ["Fe", "4f", "1/3", "2/3", 0.6904], ["Fe", "12k", 0.1686, 0.3372, 0.1083], ["O", "4e", 0, 0, 0.1514], ["O", "4f", "1/3", "2/3", 0.0548], ["O", "6h", 0.818, 0.636, 0.25], ["O", "12k", 0.1566, 0.3132, 0.5521], ["O", "12k", 0.4977, -0.0046, 0.1494]], "relaxed_in": "r²SCAN+U (U = 2.5 eV on Fe)", "starting_structure": "a measured one from the Crystallography Open Database"}, "notes_on_the_results": {"notes": ["Band gap (PBE0): 3.44 eV, from the top of the valence bands at Γ in the majority spin to the bottom of the conduction bands at Γ in the other. The least direct gap within one spin is 3.86 eV, at Γ. r²SCAN+U's own gap is 1.80 eV, and its least direct gap within one spin is 2.19 eV.", "Moments in PBE0: Fe1 4.01 (3.96 before), Fe2 3.78 (3.73 before), Fe3 3.81 (3.75 before), Fe4 3.96 (3.90 before), Fe5 3.94 (3.90 before), O1 0.39 (0.38 before), O5 0.19 (0.18 before) μB, with a net moment of 20.00 μB per formula unit."]}, "run_times": {"this_calculation": ["PBE0 single point (64 atoms, 9 k-points, spin-polarised): 42 s on 32 vCPUs (AMD EPYC)."]}}